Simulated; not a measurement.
{"formula": "Sr2PtN2", "space_group": "I4/mmm", "property": "relaxed structure and formation energy", "method": {"name": "r²SCAN", "program": "dft", "known_error": "On compounds other than oxides and halides in our tests, it missed measured formation enthalpies by 0.06 eV per atom and volumes by 1.6% on average. Its competing phases and elements may have used any of our builds. Put on one zero, their energies agreed within 0.13 meV per atom in nine of ten, but about one magnetic run in fifty ended in another state."}, "notes": ["A learned potential took the relaxation's first steps, and DFT finished it. No distortion of lower symmetry was looked for, except any that an order of spins or orbitals brings, so the crystal may be unstable against one.", "The values with spin–orbit coupling rest on a further run, with no atom moved and the spins started along c. All the others leave it out.", "The hull is built from a list of measured and predicted phases of these elements, in the same method. Most of those were relaxed by a learned potential and then loosely by DFT, which in a few left the potential's cell as it was.", "In our tests the cohesive energies of 22 transition metals missed by 0.4 eV per atom on average, and a compound carries its elements' errors in proportion.", "The formation energy is relative to fcc Sr (ferromagnetic in r²SCAN, unlike the real metal; the moments lower that metal by about 8 meV per Sr atom), fcc Pt and N₂ molecules.", "Our list of phases has no other structure of this formula, so none was compared.", "The relaxed crystal is itself among the listed phases, one from the Materials Project.", "Its gap is called direct or indirect in the zone of the magnetic cell, which is twice as large as the crystal's primitive cell and folds its bands.", "Its two gaps alone don't show whether spin–orbit coupling has inverted the bands.", "The magnetic orders were compared without spin–orbit coupling, which is strong on Pt, and can change which is lowest.", "r²SCAN can choose the wrong magnetic order, or give one to a crystal that really has none."], "caution": "Some of these results are doubtful; see the notes after them.", "values": {"formation_energy_eV_per_atom": -0.761, "energy_above_hull_meV_per_atom": 5, "cohesive_energy_eV_per_atom": 4.53, "band_gap_eV": 0.35, "gap_is_direct": false, "least_direct_gap_eV": 0.46, "density_g_per_cm3": 6.93, "volume_Å3_per_atom": 19.08, "magnetic_order": "antiferromagnetic", "kind_of_order_is_decided_in_this_method": true, "net_moment_μB_per_formula_unit": 0.0, "formation_energy_with_spin_orbit_eV_per_atom": -0.752, "band_gap_with_spin_orbit_eV": 0.26, "dimensions_of_bonding": 3, "is_polar": false, "nearest_neighbours_Å": {"Pt–N": 1.91, "Sr–N": 2.59}, "neighbours": {"Sr": "5 N (1 at 2.59 and 4 at 2.73 Å) [SrN₅ square pyramid]", "Pt": "2 N at 1.91 Å (180° apart)", "N": "1 Pt at 1.91 Å and 5 Sr (1 at 2.59 and 4 at 2.73 Å)"}, "shortest_distances_of_other_pairs_Å": {"Sr–Pt": 3.33, "Sr–Sr": 3.77, "Pt–Pt": 3.86}, "lowest_mixture_of_other_formulas": [{"formula": "SrPtN", "space_group": "P4_2/mmc", "share_of_atoms": 0.6, "formation_energy_eV_per_atom": -0.824, "structure_is_from": "Alexandria"}, {"formula": "SrN", "space_group": "C2/m", "share_of_atoms": 0.4, "formation_energy_eV_per_atom": -0.679, "structure_is_from": "the Materials Project"}], "energy_above_that_mixture_meV_per_atom": 5}, "structure": {"cell": {"a": 3.859, "c": 12.813}, "sites": [["Sr", "4e", 0, 0, 0.3516], ["Pt", "2a", 0, 0, 0], ["N", "4e", 0, 0, 0.1493]], "relaxed_in": "r²SCAN", "before_relaxation": {"source": "a calculated one from the Materials Project", "space_group": "I4/mmm", "cell": {"a": 3.885, "c": 12.861}, "sites": [["Sr", "4e", 0, 0, 0.3506], ["Pt", "2a", 0, 0, 0], ["N", "4e", 0, 0, 0.1497]]}}, "notes_on_the_results": {"notes": ["Through its 5 N, Sr shares edges with 8 Sr, and corners with 4 Sr (Sr–N–Sr 179°). That count leaves out Pt.", "Without a U, the gap in r²SCAN of a compound with moments on an open d shell can be several times too narrow."]}, "run_times": {"relaxation_and_ground_state": ["The learned potential PET-MAD, first guess at the structure, which DFT may not use (5 atoms): 13 s on 4 vCPUs (AMD EPYC).", "r²SCAN single point, 9 runs: from 7 s (5 atoms, 100 k-points, spin-polarised) to 22 s (10 atoms, 256 k-points, spin-polarised, light settings) on 4 vCPUs (AMD EPYC), summing to 2.0 min.", "r²SCAN single point (10 atoms, 288 k-points, spin-polarised, light settings): 11 s on 16 vCPUs (AMD EPYC).", "r²SCAN relaxation (5 atoms, 400 k-points, spin-polarised, 5 steps): 15 s on 4 vCPUs (AMD EPYC).", "r²SCAN relaxation (10 atoms, 120 k-points, spin-polarised, 4 steps): 8 s on 16 vCPUs (AMD EPYC).", "r²SCAN single point with band energies, 2 runs (10 atoms, 200 k-points, spin-polarised): 10 s (bands at 34 k-points) and 12 s (bands at 133 k-points) on 16 vCPUs (AMD EPYC).", "r²SCAN single point with band energies, 2 runs (10 atoms, spin-polarised): 14 s (64 k-points, bands at 10 k-points) and 19 s (200 k-points, bands at 7 k-points) on 4 vCPUs (AMD EPYC).", "r²SCAN+SOC single point with band energies, 2 runs (10 atoms, 64 k-points): 46 s (bands at 10 k-points) and 1.9 min (with a search for the band edges over many further k-points) on 16 vCPUs (AMD EPYC).", "Together these used 65 vCPU-minutes."]}}